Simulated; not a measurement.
{"formula": "Zn2Ti3O8", "space_group": "C2/m", "property": "elastic stiffness", "method": {"name": "r²SCAN, from the stresses under strains of about 1% with the atoms relaxed, at 0 K", "program": "dft", "known_error": "In our tests of r²SCAN on semiconductors and insulators without moments, the bulk modulus was typically 6% from the measured one (167 crystals), and the shear modulus 4%, mostly too high (57)."}, "notes": ["The constants are the independent ones, in Voigt's notation, with x along a and y in the plane of a and b.", "The first three moduli are a polycrystal's, as Hill's means of Reuss's and Voigt's bounds, and they give the sound speeds and the Debye temperature. The hydrostatic bulk modulus is a single crystal's, in the limit of zero pressure. The minimum conductivity is Cahill's estimate of what vibrations alone would carry in the same solid fully disordered, at high temperature, and isn't the crystal's.", "An elastically stable crystal can still have unstable vibrations.", "The remaining notes are on the crystal's structure and ground state.", "The gap in r²SCAN is typically 20 to 30% too narrow, by our tests."], "caution": "Some of these results are doubtful; see the notes after them.", "structure": {"cell": {"a": 10.193, "b": 5.997, "c": 5.074, "beta": 111.5}, "sites": [["Zn", "4i", 0.3157, 0, 0.846], ["Ti", "2a", 0, 0, 0], ["Ti", "4h", 0, 0.2661, 0.5], ["O", "4i", 0.1112, 0, 0.7495], ["O", "4i", 0.3898, 0, 0.2744], ["O", "8j", 0.1062, 0.2319, 0.2573]], "relaxed_in": "r²SCAN", "starting_structure": "a calculated one from the Alexandria database"}, "values": {"bulk_modulus_GPa": 157, "shear_modulus_GPa": 52.4, "young_modulus_GPa": 141, "poisson_ratio": 0.35, "elastically_stable": true, "elastic_constants_GPa": {"C11": 207, "C12": 113, "C13": 115, "C22": 340, "C23": 110, "C33": 258, "C44": 81.2, "C55": 52.6, "C66": 37.9, "C15": 3.1, "C25": -28.2, "C35": -49.0, "C46": -36.5}, "density_g_per_cm3": 4.63, "hydrostatic_bulk_modulus_GPa": 150, "bulk_modulus_bounds_GPa": [150, 165], "shear_modulus_bounds_GPa": [39.2, 65.5], "universal_anisotropy_index": 3.4, "bulk_over_shear_modulus": 3.0, "young_moduli_along_x_y_z_GPa": [126, 259, 144], "linear_compressibilities_along_x_y_z_per_TPa": [2.41, 1.51, 2.77], "longitudinal_sound_speed_km_per_s": 7.0, "transverse_sound_speed_km_per_s": 3.36, "mean_sound_speed_km_per_s": 3.78, "debye_temperature_K": 505, "minimum_lattice_thermal_conductivity_W_per_m_K": 1.5}, "measured": ["Measured on ZnTi1.5O4 (alloy, spinel, Fd-3m): density 4.52 g/cm³ (X-ray density)."], "ground_state": {"method": "r²SCAN", "program": "dft", "energy_above_hull_meV_per_atom": 47, "magnetic_order": "none"}, "notes_on_the_results": {"notes": ["The crystal is so anisotropic that its polycrystal's shear modulus, and what follows from that, is only a rough guide.", "The remaining notes are on the crystal's structure and ground state.", "The crystal lies 47 meV per atom above another structure of this formula, one from the Materials Project in space group P4_332."]}, "run_times": {"this_property": ["r²SCAN relaxation in a fixed cell for the elastic constants, 9 runs (13 atoms, 135 k-points): from 4 s (1 step) to 25 s (5 steps) on 16 vCPUs (AMD EPYC), summing to 2.0 min."]}}